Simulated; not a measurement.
{"formula": "VWO4", "space_group": "Pbcn", "property": "a calculation that gave no result", "of": {"calculation": "magnetocrystalline anisotropy", "settings": {"functional": "r2SCAN", "self-consistent": false}}, "method": {"name": "magnetocrystalline anisotropy, for the crystal as relaxed in r²SCAN+U (U = 1 eV on V and 3 eV on W)", "program": "dft"}, "notes": ["The remaining notes are on the crystal's structure and ground state.", "The magnetic orders were compared without spin–orbit coupling, which is strong on W, and can change which is lowest.", "r²SCAN+U can choose the wrong magnetic order, or give one to a crystal that really has none."], "caution": "The crystal's structure or ground state is in some doubt; see the notes after the results.", "structure": {"cell": {"a": 4.505, "b": 11.538, "c": 4.902}, "sites": [["V", "4c", 0, 0.0633, 0.25], ["W", "4c", 0, 0.322, 0.25], ["O", "8d", 0.232, 0.1918, 0.0752], ["O", "8d", 0.247, 0.0658, 0.5804]], "relaxed_in": "r²SCAN+U (U = 1 eV on V and 3 eV on W)", "starting_structure": "a calculated one from the Materials Project"}, "ground_state": {"method": "r²SCAN+U", "program": "dft", "energy_above_hull_meV_per_atom": 51, "magnetic_order": "ferromagnetic"}, "notes_on_the_results": {"notes": ["The anisotropy is not settled, since the spins' response to spin–orbit coupling comes out unstable. An unstable response may be the method's fault, or the calculated collinear order may be no minimum.", "The remaining notes are on the crystal's structure and ground state.", "The crystal lies 51 meV per atom above another structure of this formula, one built by analogy with a form of CrWO₄, in space group Cmmm.", "The crystal comes out as a metal with its U, which suits insulators: a U favours moments, and an order of charges or orbitals that would open a gap can be missed."]}, "run_times": {"this_calculation": ["r²SCAN single point with force-theorem magnetic anisotropy, stopped by an error, 3 runs (24 atoms, 160 k-points, spin-polarised): 75 s to 3.4 min each on 16 vCPUs (AMD EPYC), summing to 6.6 min."]}}